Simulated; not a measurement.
{"what": "Modifying a surface, as before an etch: added HBr, on bare 4H-SiC(11-20)", "coverage": "12 HBr molecules in the cell, which is 11.2 per nm², or 6 for each (1×1) cell of the unreconstructed face", "series": "The coverage changes, through 1, 4, 8, 12 and 16 in the cell.", "method": "Plane-wave PAW DFT in our DFT code, with a smooth cutoff centred on 570 eV, a Γ-centred 3×3 mesh, a dipole correction, and Gaussian smearing of 0.02 eV, extrapolated to zero. Slabs and gases were relaxed in r²SCAN+rVV10. RPBE, rev-vdW-DF2 and HSE06 are single points on the r²SCAN+rVV10 structures and lattice, and of those only rev-vdW-DF2 has dispersion. The cell keeps the untreated lattice, so a modified layer can be strained. Energies have no zero-point, thermal or spin–orbit terms, and none is a barrier. Each slab's energy had a search for lower electronic states, spin-polarised ones included (a lighter one in HSE06). Each gas is the lowest of a few shapes, in each functional's own lowest spin, which needn't be the measured ground state.", "starting_surface": "C₅₆Si₅₆, over 107.2 Å². The slab was cut from the bulk crystal, with 7 atomic layers and a bare, relaxed back. The lowest 3 are held. The best arrangements from annealing with the learned potential PET-MAD-S were at most 0.01 eV lower in DFT.", "search": "Basin hopping with short anneals, on the learned potentials PET-MAD-XS and PET-MAD-S (1.6), which have no spin, tried 15,321 structures, with the added atoms on the surface, in its bonds and beneath it. From the lowest, 200 more were tried on another learned potential. The lowest structures at a neighbouring coverage (after a further search) and with other added elements were also tried here, first on a learned potential. The structure shown was missed by this coverage's own search, and made from the lowest with another element in the added one's place. The surface's own atoms could move, but none was added or lost. A structure didn't count if a molecule had come off (but for a hydride that hydrogen bonds hold), if two like added atoms had bonded, if one lay among the held atoms, or if it stood over 6 Å above the starting top. DFT calculated 19 of them and relaxed 10, with PET-MAD-S choosing the optimiser's steps. The lowest in this cell needn't be the real surface's form, nor one that it can reach.", "known_errors": "This kind's check against measurements passed for structures, and missed for energies and levels. In r²SCAN+rVV10, 25 bond lengths of adatoms on metals, Si and Ge were off by a mean 1.3% (0.03 Å), and the commonest site was right in all 30 layers, though for I on Ni(100) the lowest structure was a rebuilt one, and not the measured overlayer. It overbound H, O, Cl and I on metals by a mean 12% of the bond to the free atom (0.41 eV in 14 cases, against a mark of 8%), and by 28% in the four with a halogen. On those 14, rev-vdW-DF2 erred by 12% and RPBE by 5%. They take the lowest calculated coverage, which can be below the measured one. In r²SCAN+rVV10, eight changes of a work function, ionisation energy or electron affinity were off by a mean 38% (0.51 eV, against a mark of 25%), and 11 of 12 measured signs were right. The largest error was 87% (2.6 eV), for O on diamond, where the search found a rebuilt layer that the real surface needn't have. No binding energy was checked on a semiconductor. Against nine measured enthalpies of reactions among main-group gases, the bare electronic energies were off by a mean 2% (0.16 eV) in r²SCAN+rVV10, 8% in RPBE, 5% in rev-vdW-DF2 and 2% in HSE06. Against four of tungsten's fluorides, which also lack spin–orbit coupling, r²SCAN+rVV10 overbound by a mean 7% (0.9 eV). Removal energies haven't been checked against measurements, and aren't etch rates. They can jump by several eV between coverages, with how well the hole heals. Of about 1,600 whose remaining atoms another calculation also reached, a fifth were over 10% lower with the rest in its lowest known form. RPBE's removal energies can be far below the others'. In one test each on Si, TiN and HfO₂, relaxing the slabs in RPBE at its own volume raised them by 1, 5 and 19% (up to 0.65 eV), which closed under a fifth of that difference. A second search, twice as hard and from another seed, ended over 0.05 eV a cell above or below the first in 3 of 78 plain overlayers, and in 33 of 76 rebuilt layers. Those 33 differed by a median 3% of the mean reaction energy (0.04 eV), and four by over 10%. On the same structures and one k-point, VASP differed from our DFT code by a mean 0.7% in both 173 reaction energies (0.01 eV) and 100 removal energies (0.03 eV). Lower structures can still have been missed. A rebuilt layer's shift of levels depends on the structure that its search ended in, which all the methods share. In 76 such layers a second search moved it by a mean 22% (0.24 eV) in r²SCAN+rVV10, and by up to 2 eV, with a change of sign. It moved 78 plain overlayers' shifts by a mean 4%, and seven of those by 0.05 to 0.5 eV.", "lowest_structure_in_r²SCAN+rVV10": "Back bonds broken in the cell: 4. Added atoms that lie beneath a neighbour: 0. Atoms other than H, N, O, S and halogens that lie over 1.2 Å from the starting places that they best match: 1 C (up to 3.4 Å; 1 lifted by over 1.5 Å, and at most 2.7) and 2 Si (up to 4.7 Å; 2 lifted by over 1.5 Å, and at most 4.7). Still whole: 0 of the 12 HBr.", "reaction_energies_eV (negative is downhill)": [{"reaction": "HBr(g) → HBr(surface, split or whole)", "mean_from_the_starting_surface": {"r²SCAN+rVV10": -2.34, "RPBE": -1.62, "rev-vdW-DF2": -2.17, "HSE06": -2.06}, "methods_on_its_sign": "they agree", "mean_from_8_to_12_in_the_cell": {"r²SCAN+rVV10": -0.31, "RPBE": 0.08, "rev-vdW-DF2": -0.25, "HSE06": -0.09}}], "taking_off_an_atom": {"about": "The energy to take one atom of the surface into the gas, alone or with ligands from within 5 Å. PET-MAD-S ranked up to 12 unlike atoms that have enough within that reach, mostly with only their own and the nearest others, and DFT relaxed what the easiest of those left behind. That had no further search, so each value is an upper bound on its reaction's energy in this cell. A lone atom was taken from a modified site. Bonds and moves are net changes, since a like atom can drop into the hole. Only these products were tried.", "from_this_surface": [{"leaves_as": "SiBr₃(g)", "its_unpaired_electrons_in_r²SCAN+rVV10": 1, "energy_eV": {"r²SCAN+rVV10": 1.61, "RPBE": -0.2, "rev-vdW-DF2": 1.65, "HSE06": 0.85}, "methods_on_the_sign": "they disagree, though the two with dispersion agree", "bonds_cut": {"C–Si": 1, "Si–Br": 2}, "net_bonds_gained_by_the_rest": {"Si–Br": 1}, "its_ligands": "It had 3 of its 3 ligands, but by the net change it left 1 of those behind, and took 1 from other atoms.", "atoms_tried": 2, "largest_move_of_the_rest_Å": 4.5}, {"leaves_as": "SiBr₄(g)", "its_unpaired_electrons_in_r²SCAN+rVV10": 0, "energy_eV": {"r²SCAN+rVV10": 1.86, "RPBE": 0.39, "rev-vdW-DF2": 1.67, "HSE06": 1.16}, "methods_on_the_sign": "they agree", "bonds_cut": {"C–Si": 1, "Si–Br": 1}, "its_ligands": "It had 3 of its 4 ligands, and took 1 from other atoms.", "atoms_tried": 2, "largest_move_of_the_rest_Å": 1.5}, {"leaves_as": "CBr₄(g)", "its_unpaired_electrons_in_r²SCAN+rVV10": 0, "energy_eV": {"r²SCAN+rVV10": 7.54, "RPBE": 4.8, "rev-vdW-DF2": 6.65, "HSE06": 6.45}, "methods_on_the_sign": "they agree", "bonds_cut": {"C–Si": 2, "C–H": 2, "Si–Br": 4}, "net_bonds_gained_by_the_rest": {"Si–Si": 1, "Si–H": 2, "Si–Br": 1}, "its_ligands": "It had none of its 4 ligands, and took 4 from other atoms.", "atoms_tried": 6, "largest_move_of_the_rest_Å": 3.07}], "from_the_starting_surface": [{"leaves_as": "Si(g)", "its_unpaired_electrons_in_r²SCAN+rVV10": 2, "energy_eV": {"r²SCAN+rVV10": 7.31, "RPBE": 6.17, "rev-vdW-DF2": 6.78, "HSE06": 7.17}, "methods_on_the_sign": "they agree", "bonds_cut": {"C–Si": 3}, "net_bonds_gained_by_the_rest": {"C–C": 2, "C–Si": -2}, "atoms_tried": 3, "largest_move_of_the_rest_Å": 2.42, "with_the_rest_in_its_lowest_known_form": {"about": "Another calculation reached a lower structure of the remaining atoms, by taking SiS off the surface with added S (1 in the cell). Getting there from this one may take several hops, which weren't calculated.", "energy_eV": {"r²SCAN+rVV10": 7.08, "RPBE": 5.91, "rev-vdW-DF2": 6.54, "HSE06": 6.98}}}]}, "the_modified_layer": {"about": "All in r²SCAN+rVV10, as means over each group. For the surface's own atoms, two numbers are the values before and after the modification. Bonds are judged by distance. A back bond joins two of the starting surface's atoms, other than H and terminal groups, and counts as broken once it's 25% longer or another atom has gone into it. ICOHP (more negative for a stronger covalent bond, and not a bond energy) and the bond order ICOBI come from our DFT code's own, still provisional projection, and compare only between bonds of the same elements. Bader's charges are left out where their basins are in doubt. Löwdin's depend on the projection, and show only trends.", "added_atoms": [{"atoms": "12 Br, bonded to 1 Si", "height_over_those_Å": 1.56, "Bader_charge_e": -0.69, "Löwdin_charge_e": -0.17, "Br–Si": {"length_Å": 2.234, "range_Å": [2.2, 2.29], "ICOHP_eV": -6.44, "ICOBI": 0.88}}, {"atoms": "12 H, bonded to 1 C", "height_over_those_Å": 0.53, "Bader_charge_e": 0.06, "Löwdin_charge_e": 0.21, "H–C": {"length_Å": 1.09, "ICOHP_eV": -8.38, "ICOBI": 0.87}}], "lowest_and_highest_added_atom_over_the_starting_top_Å": [-0.74, 5.84], "mean_distance_to_the_nearest_like_added_atom_Å": {"H": 2.18, "Br": 3.31}, "the_surface's_atoms": [{"atoms": "8 C, bonded to 1 H of the added atoms", "rise_Å": -0.04, "Bader_charge_e": [-2.79, -2.23], "change_of_Löwdin_charge_e": 0.07, "back_bonds_an_atom": {"before": 3.2, "kept": 3.0, "broken": 0.2}, "kept_back_bonds": {"to": "Si", "length_Å": [1.818, 1.861], "ICOHP_eV": [-8.21, -7.33], "ICOBI": [0.973, 0.841]}}, {"atoms": "1 C, bonded to 2 H of the added atoms", "rise_Å": -0.07, "Bader_charge_e": [-2.78, -1.57], "change_of_Löwdin_charge_e": 0.17, "back_bonds_an_atom": {"before": 3.0, "kept": 2.0, "broken": 1.0}, "kept_back_bonds": {"to": "Si", "length_Å": [1.817, 1.841], "ICOHP_eV": [-8.15, -7.55], "ICOBI": [0.957, 0.869]}}, {"atoms": "1 lifted C, bonded to 2 H of the added atoms", "rise_Å": 2.75, "Bader_charge_e": [-2.74, -1.48], "change_of_Löwdin_charge_e": 0.17, "back_bonds_an_atom": {"before": 3.0, "kept": 2.0, "broken": 1.0}, "kept_back_bonds": {"to": "Si", "length_Å": [1.761, 1.88], "ICOHP_eV": [-9.2, -6.97], "ICOBI": [1.15, 0.852]}}, {"atoms": "7 Si, bonded to 1 Br of the added atoms", "rise_Å": 0.17, "Bader_charge_e": [2.77, 2.87], "change_of_Löwdin_charge_e": -0.09, "back_bonds_an_atom": {"before": 3.1, "kept": 3.0, "broken": 0.1}, "kept_back_bonds": {"to": "C", "length_Å": [1.805, 1.86], "ICOHP_eV": [-8.34, -7.22], "ICOBI": [1.002, 0.841]}}, {"atoms": "1 lifted Si, bonded to 2 Br of the added atoms", "rise_Å": 2.44, "Bader_charge_e": [2.74, 2.65], "change_of_Löwdin_charge_e": -0.17, "back_bonds_an_atom": {"before": 3.0, "kept": 2.0, "broken": 1.0}, "kept_back_bonds": {"to": "C", "length_Å": [1.762, 1.949], "ICOHP_eV": [-9.25, -6.6], "ICOBI": [1.155, 0.843]}}, {"atoms": "1 lifted Si, bonded to 3 Br of the added atoms", "rise_Å": 4.68, "Bader_charge_e": [2.76, 2.76], "change_of_Löwdin_charge_e": -0.23, "back_bonds_an_atom": {"before": 3.0, "kept": 1.0, "broken": 2.0}, "kept_back_bonds": {"to": "C", "length_Å": [1.772, 1.876], "ICOHP_eV": [-8.88, -6.78], "ICOBI": [1.057, 0.838]}}], "broken_back_bonds_in_the_cell": 4}, "levels_eV": {"about": "The edges are the highest filled and lowest empty levels on the mesh, from the vacuum over the top face. The whole slab's are often states of its untreated back, so the upper half's take only levels with a third or more of their weight above about the starting slab's middle, and can jump by 1 eV or more as a level crosses that share. They are a thin slab's, which may be surface states, and aren't the bulk's ionisation energy or electron affinity.", "edges": {"r²SCAN+rVV10": {"before": {"whole_slab": [-5.64, -4.63], "upper_half": [-5.64, -4.63]}, "after": {"whole_slab": [-6.58, -5.26], "upper_half": [-6.76, -3.77]}}, "HSE06": {"before": {"whole_slab": [-5.95, -4.39], "upper_half": [-5.95, -4.39]}, "after": {"whole_slab": [-7.0, -5.12], "upper_half": [-7.26, -3.64]}}}, "rise_of_the_vacuum_level_over_the_held_atoms'_potential": {"r²SCAN+rVV10": 0.79, "RPBE": 0.76, "rev-vdW-DF2": 0.67, "HSE06": 0.89}}, "other_structures": {"others_that_r²SCAN+rVV10_relaxed_to_within_0.01_to_0.2_eV_a_cell": 0, "some_with_other_sites_or_bonds (which needn't be the next lowest)": [{"r²SCAN+rVV10_energy_above_this_one_eV_a_cell": 3.05, "added_atoms": "12 H bonded to 1 C; 10 Br bonded to 1 Si; 2 Br bonded to 2 Si. Broken bonds of the surface's own: 6."}]}, "structure": {"about": "Relaxed in r²SCAN+rVV10, in Cartesian Å, and without its 64 deepest atoms.", "cell": [[10.652, 0.0, 0.0], [0.0, 10.068, 0.0], [0.0, 0.0, 29.0]], "added": ["Br 6.34 6.26 17.13", "Br 2.83 5.60 16.44", "Br 5.36 3.17 15.86", "Br 4.57 8.78 15.29", "Br 7.57 7.90 13.91", "H 5.88 5.24 13.58", "H 4.15 5.46 13.48", "Br 10.26 5.63 13.36", "Br 8.26 2.96 13.36", "Br 0.51 0.52 13.34", "Br 2.79 3.13 13.26", "Br 2.43 7.87 13.24", "Br 6.01 0.73 13.24", "H 5.80 2.74 12.12", "H 3.00 0.27 12.12", "H 0.48 2.82 12.09", "H 8.36 0.22 12.08", "H 10.09 7.83 12.05", "H 2.27 5.31 12.03", "Br 7.28 5.66 11.58", "H 6.30 7.96 11.34", "H 5.31 4.16 11.32", "H 4.87 5.36 10.55", "H 7.65 7.84 10.55"], "others": ["Si 4.91 5.34 15.74", "C 5.06 5.85 13.94", "Si 5.34 7.65 13.46", "C 5.24 8.18 11.52", "Si 5.24 10.04 11.31", "Si 8.91 2.47 11.28", "Si 3.56 2.48 11.25", "Si 0.05 5.00 11.25", "Si 10.57 10.03 11.24", "C 5.29 3.08 11.22", "C 3.51 0.63 11.22", "Si 1.68 7.49 11.19", "C 10.62 3.16 11.18", "C 8.86 0.61 11.18", "C 10.63 8.19 11.17", "C 1.76 5.65 11.12", "Si 4.42 7.55 9.84", "C 6.18 0.59 9.77", "C 2.65 8.19 9.75", "C 0.87 0.62 9.75", "C 7.99 3.12 9.75", "C 2.66 3.14 9.73", "Si 6.21 2.50 9.73", "Si 2.63 10.06 9.72", "C 9.79 5.65 9.72", "Si 0.89 2.51 9.71", "Si 7.97 10.06 9.69", "Si 2.67 5.01 9.66", "Si 9.77 7.54 9.66", "C 4.39 5.70 9.64", "Si 8.06 4.97 9.64", "C 8.05 8.21 9.61", "C 5.32 8.17 8.25", "Si 5.31 10.05 8.21", "Si 3.56 2.50 8.19", "C 7.11 5.64 8.19", "C 3.54 0.61 8.19", "C 5.33 3.13 8.19", "Si 7.09 7.54 8.18", "Si 10.64 10.06 8.18", "Si 5.34 5.02 8.18", "Si 8.88 2.50 8.18", "Si 1.79 7.54 8.18", "Si 0.03 5.02 8.17", "C 0.01 3.14 8.17", "C 8.87 0.62 8.17", "C 0.02 8.17 8.15", "C 1.78 5.65 8.15"]}, "run_times": ["r²SCAN+rVV10 relaxation of the starting surface in our DFT code, with other functionals' single points (112 atoms): 855 s on 16 vCPUs (Intel Xeon).", "r²SCAN+rVV10 relaxations of a gas in our DFT code, with other functionals' single points, 5 runs (1 to 5 atoms): 101 to 470 s each on 8 vCPUs (AMD EPYC, Intel Xeon).", "relaxations with the treatment undone, on the learned potential PET-MAD-S (1.6): 21 s on 16 vCPUs (AMD EPYC 9755).", "r²SCAN+rVV10 relaxations of the surfaces that products leave behind, in our DFT code, with other functionals' single points, 3 runs (111 to 132 atoms): 2,107 to 9,446 s each on 16 vCPUs (AMD EPYC 9755, Intel Xeon, Intel Xeon 6975P-C).", "HSE06 single points in our DFT code, from r²SCAN+rVV10's states, 3 runs (112 to 136 atoms): 49 to 129 s each on one H100.", "basin hopping on the learned potentials PET-MAD-XS and PET-MAD-S (1.6), 4 runs (136 atoms): 2,952 to 7,766 s each on 16 vCPUs (AMD EPYC, Intel Xeon).", "random changes to structures, with no calculation: 8 s on 4 vCPUs (Intel Xeon).", "relaxations with a learned potential, and not DFT, 3 runs (136 atoms): 2 to 12 s each on one shared H100.", "r²SCAN+rVV10 relaxations of a coverage's candidates in our DFT code, with other functionals' single points, 2 runs (136 atoms): 935 to 3,727 s each on 16 vCPUs (AMD EPYC 9755)."]}